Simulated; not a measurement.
{"formula": "Ba10Bi4O3", "space_group": "I4/mmm", "property": "surface energy and work function", "of": {"face": "(0 0 1)", "terminations": ["Ba2O, with BaBi at 2.71 Å beneath it as cut", "BaBi, with Ba2O at 2.75 Å beneath it as cut"]}, "method": {"name": "r²SCAN+rVV10 on a slab", "program": "dft", "known_error": "In our r²SCAN tests, work functions were 0.2 eV too low on average and up to 0.7 (37 faces of 16 crystals), and five elements' mean surface energies within 21% of measurement; compounds' are untested."}, "notes": ["The surface stress is rough: in our test on one face of a metal, it went from 0.8 to 1.9 N/m with the mesh and the thickness.", "The cut breaks 13.9 Ba–Bi (3.81 Å) and 3.5 Ba–O (2.72 Å) bonds per nm², for the two new faces together.", "The slab's two sides differ, so its energy and stress are their means, and any pair of numbers is in the order of the terminations.", "The slab is bare and stoichiometric. A learned potential (PET-OMat) chose its cut and starting positions, from which r²SCAN+rVV10 relaxed it, with its middle held. A reconstruction may have been missed, and no other thickness was tried.", "The values leave out spin–orbit coupling."], "caution": "Some of these results are doubtful; see the notes after them.", "structure": {"cell": {"a": 5.371, "c": 39.875}, "sites": [["Ba", "4c", 0, 0.5, 0], ["Ba", "4e", 0, 0, 0.0681], ["Ba", "4e", 0, 0, 0.2129], ["Ba", "8g", 0, 0.5, 0.137], ["Bi", "4e", 0, 0, 0.3016], ["Bi", "4e", 0, 0, 0.4321], ["O", "2a", 0, 0, 0], ["O", "4e", 0, 0, 0.1371]], "relaxed_in": "r²SCAN+rVV10", "starting_structure": "a calculated one from the Alexandria database", "slab": {"atoms": 17, "thickness_A": 19.9, "surface_cell": {"a": 5.37, "b": 5.37, "gamma": 90.0}}}, "values": {"mean_surface_energy_J_per_m2": 0.43, "work_function_eV": [2.83, 2.31], "mean_tensile_surface_stress_averaged_over_directions_N_per_m": 1.3, "outer_atoms_move_out_from_slab_middle_A": [{"Ba": 0.29, "O": -0.14}, {"Ba": 0.37, "Bi": -0.1}]}, "ground_state": {"method": "r²SCAN+rVV10", "program": "dft", "energy_above_hull_meV_per_atom": 20, "magnetic_order": "none"}, "notes_on_the_results": {"notes": ["Those differ slightly, which adds to the error of any difference between the runs, and can by itself fail a check.", "Another cut of this face gives 0.46 J/m², as the mean of its two sides."]}, "run_times": {"this_property": ["The learned potential PET-OMat, first guess at the structure, which DFT may not use (17 atoms): 10 s on 4 vCPUs (AMD EPYC).", "The learned potential PET-OMat, screening and relaxations of candidate slabs, 4 runs: from 3.2 min (at most 112 atoms, 1 face) to 7.6 min (at most 112 atoms, 12 faces) on 16 vCPUs (AMD EPYC), summing to 19 min.", "r²SCAN+rVV10 relaxation in a fixed cell (17 atoms, 49 k-points, cell with vacuum, 7 steps): 2.5 min on 16 vCPUs (AMD EPYC).", "r²SCAN+rVV10 single point (17 atoms, 121 k-points, cell with vacuum): 45 s on 16 vCPUs (AMD EPYC).", "r²SCAN+rVV10 single point, 11 runs: from 28 s (17 atoms, 121 k-points, cell with vacuum) to 5.5 min (68 atoms, 22 k-points, cell with vacuum) on 16 vCPUs (AMD EPYC), summing to 25 min.", "r²SCAN+rVV10 relaxation in a fixed cell, 6 runs (cell with vacuum): from 24 s (17 atoms, 49 k-points, 5 steps) to 12 min (102 atoms, 8 k-points, 10 steps) on 16 vCPUs (AMD EPYC), summing to 23 min.", "Together these used 19 vCPU-hours.", "These runs were for 7 cuts of its faces together."]}}